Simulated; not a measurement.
{"formula": "NaNO", "space_group": "P2_1/c", "property": "elastic stiffness", "method": {"name": "r²SCAN, from the stresses under strains of about 1% with the atoms relaxed, at 0 K", "program": "dft", "known_error": "In our tests of r²SCAN on semiconductors and insulators without moments, the bulk modulus was typically 6% from the measured one (167 crystals), and the shear modulus 4%, mostly too high (57)."}, "notes": ["The constants are the independent ones, in Voigt's notation, with x along a and y in the plane of a and b.", "The first three moduli are a polycrystal's, as Hill's means of Reuss's and Voigt's bounds, and they give the sound speeds and the Debye temperature. The hydrostatic bulk modulus is a single crystal's, in the limit of zero pressure. The minimum conductivity is Cahill's estimate of what vibrations alone would carry in the same solid fully disordered, at high temperature, and isn't the crystal's.", "An elastically stable crystal can still have unstable vibrations.", "The remaining notes are on the crystal's structure and ground state.", "The gap in r²SCAN is typically 20 to 30% too narrow, by our tests."], "values": {"bulk_modulus_GPa": 45.3, "shear_modulus_GPa": 21.9, "young_modulus_GPa": 56.6, "poisson_ratio": 0.29, "elastically_stable": true, "elastic_constants_GPa": {"C11": 106, "C12": 38.3, "C13": 24.3, "C22": 78.4, "C23": 28.2, "C33": 58.0, "C44": 19.0, "C55": 14.8, "C66": 33.6, "C15": -3.7, "C25": 5.3, "C35": -3.2, "C46": -0.2}, "density_g_per_cm3": 2.54, "hydrostatic_bulk_modulus_GPa": 43.5, "bulk_modulus_bounds_GPa": [43.5, 47.1], "shear_modulus_bounds_GPa": [20.3, 23.6], "universal_anisotropy_index": 0.89, "bulk_over_shear_modulus": 2.07, "young_moduli_along_x_y_z_GPa": [82.8, 53.5, 45.2], "linear_compressibilities_along_x_y_z_per_TPa": [4.48, 5.93, 12.6], "longitudinal_sound_speed_km_per_s": 5.42, "transverse_sound_speed_km_per_s": 2.94, "mean_sound_speed_km_per_s": 3.28, "debye_temperature_K": 432, "minimum_lattice_thermal_conductivity_W_per_m_K": 1.2}, "measured": ["Measured on Na2N2O2 (phase not stated): density 2.47 g/cm³.", "Measured on Na2N2O2 (phase not stated): density 2.466 g/cm³ (303 K)."], "structure": {"cell": {"a": 5.087, "b": 9.138, "c": 6.034, "beta": 98.73}, "sites": [["Na", "4e", 0.1808, 0.0644, 0.2811], ["Na", "4e", 0.2886, 0.7487, 0.9356], ["N", "4e", 0.2837, 0.1715, 0.8435], ["N", "4e", 0.4043, 0.0716, 0.7528], ["O", "4e", 0.0271, 0.1526, 0.8626], ["O", "4e", 0.2704, 0.5495, 0.1783]], "relaxed_in": "r²SCAN", "starting_structure": "a calculated one from the Open Quantum Materials Database"}, "ground_state": {"method": "r²SCAN", "program": "dft", "energy_above_hull_meV_per_atom": 72, "magnetic_order": "none"}, "run_times": {"this_property": ["r²SCAN relaxation in a fixed cell for the elastic constants, 9 runs (24 atoms, 72 k-points): from 13 s (6 steps) to 54 s (7 steps) on 16 vCPUs, summing to 3.6 min."]}}